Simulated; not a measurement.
{"material": "amorphous SiO₂/largely crystalline HfO₂ with an oxide layer of 50% Sr and 50% Zr", "family": "dipole layers between amorphous silica and largely crystalline hafnia", "design": {"dopant": "Zr", "codopant": "Sr", "share": 50}, "added_cations_1e14_per_cm2": {"Sr": 3.63, "Zr": 3.63}, "method": "Learned potentials made this structure. NEP89 quenched the two films, and PET-MAD relaxed them, and then, with every mass set to 25 u, melted the middle of the stack at 5000 K, held it at 3200 K for 4.5 ps, cooled it to 1400 K in 9 ps and then to 100 K, and relaxed it. r²SCAN at 500 eV (PAW, Γ point, dipole correction) then relaxed it for up to 12 steps, towards 0.12 eV/Å. Atoms tagged 0 stayed where the potentials put them, and those tagged 2 moved as one body. The undoped stacks' and crystalline oxides' values were calculated beforehand in the DFT code, with the same PAW files. A threshold shift is the vacuum step of a blank, which is the same stack with a layer of HfO₂, less this stack's.", "check_against_measurements": "This method missed its check: for six elements, differences between mean shifts were 0.32 V off, where 0.25 was allowed and predicting no change gives 0.44. That supports a large change's direction, and not its size. The other quantities are unchecked. Measured with Sr alone, in other stacks: the most negative of five caps of unknown dose (Kirsch et al., Applied Physics Letters, 2008), whose shifts were 0.25 to 0.6 V in size (Sivasubramani et al., VLSI Symposium 2007). No measured shift was compared for Zr.", "limits": "There is no silicon channel, gate metal or fixed charge, and the layer was put at the interface by hand. The potentials have no explicit long-range electrostatics. PET-MAD's energies favour large dipoles more than r²SCAN's do, so it probably exaggerates differences between layers. The slab's free faces can set its gap. The melt's height is fixed by an assumed volume for each oxide, which the added thickness mostly repeats.", "note": "This is one small glass. Its step scatters from glass to glass by 0.6 to 1.2 V, depending on the layer, so only the mean of many is a prediction. A state's shares are as the DFT code divides it among the atoms, and another division would give other shares.", "zero_of_the_shifts": "The blank only adds HfO₂ to HfO₂, which should shift nothing, yet its vacuum step lies 0.26 ± 0.05 V from that of the stack with no layer, for an unknown cause. So the zero of these shifts is unsure by about that much, and those from the blank were mostly more negative than the measured ones.", "threshold_shift_of_all_cells_V": {"mean": -0.602, "standard_error": 0.078, "cells": 128, "mean_from_the_stack_with_no_layer": -0.338}, "r2SCAN": {"vacuum_step_hafnia_less_silica_eV": -0.896, "slab_gap_eV": 3.825, "highest_filled_state_shares": {"O": 0.94, "Si": 0.04, "Hf": 0.01, "Sr": 0.01, "Zr": 0.0}, "lowest_empty_state_shares": {"O": 0.39, "Si": 0.0, "Hf": 0.52, "Sr": 0.0, "Zr": 0.08}, "threshold_shift_V": -0.999, "largest_force_left_eV_per_angstrom": 0.09, "dopants": {"Sr": {"effective_coordination_number": 5.52, "oxygen_bond_angstrom": 2.575, "share_of_its_oxygens_on_Si": 0.79, "share_of_its_oxygens_on_Hf": 0.33}, "Zr": {"effective_coordination_number": 4.24, "oxygen_bond_angstrom": 2.018, "share_of_its_oxygens_on_Si": 0.8, "share_of_its_oxygens_on_Hf": 0.13}}, "Si_O_Si_bridges": 36, "oxygens_on_one_Si": 24, "O_O_bonds": 0}, "structure_from_the_learned_potentials": {"cell_angstrom": [10.5, 10.5, 29.0], "elements": "O O O O Si Si O Si Si Si Si O O Si O O O O Si O O O Si O O O Si Si O Si Si Si Si O O O O Si O O O Si O Si O O O O Si O O O O O O Si Si O Si O O O O O Si O O O O Si O O Hf O O O O O O O O O O O O O O Hf O Hf O Hf O O Hf O O O O O Hf Hf O Hf O O O O O Hf O Hf Hf Hf O Hf O Hf O Hf O O O O O O Hf Hf Hf O Hf O O O Hf Hf Hf O O O O Hf Hf O O O Sr Zr O O Zr O Sr O O Sr O Sr O Zr Zr O O O", "tags": "11100110101111110100100100100100010101110111101110000011010011101010010111211112112221122211221212112121222222211222121212121112221211212112111211111111111111111111", "positions_angstrom": [[2.448, 4.458, 11.18], [6.978, 6.024, 16.308], [0.634, 4.716, 13.282], [1.158, 9.436, 7.256], [10.282, 9.322, 8.062], [7.329, 6.014, 12.219], [2.488, 1.206, 11.422], [3.871, 9.848, 6.57], [8.999, 1.284, 12.984], [7.702, 5.45, 6.522], [4.633, 10.443, 9.147], [3.682, 6.752, 10.352], [1.118, 6.577, 10.562], [8.086, 6.225, 15.147], [4.138, 0.479, 13.218], [8.452, 0.114, 13.904], [6.388, 6.367, 6.323], [9.806, 2.326, 13.974], [8.786, 3.986, 8.915], [4.925, 8.612, 6.4], [10.086, 4.257, 9.766], [4.45, 1.598, 8.892], [5.206, 7.167, 7.084], [8.134, 9.386, 11.183], [5.641, 7.363, 8.648], [8.546, 9.056, 5.482], [0.29, 7.492, 15.763], [4.771, 2.083, 7.379], [7.656, 3.997, 5.788], [2.428, 5.742, 10.158], [1.164, 9.407, 5.644], [3.706, 4.853, 7.979], [9.131, 0.048, 5.886], [4.894, 4.92, 9.151], [3.899, 6.18, 7.043], [7.658, 3.378, 10.034], [9.299, 10.493, 7.515], [6.926, 3.179, 11.502], [6.985, 2.318, 16.454], [7.075, 4.441, 12.492], [9.624, 7.906, 7.602], [9.688, 9.656, 11.247], [2.553, 9.074, 12.386], [6.051, 1.0, 16.461], [6.095, 10.117, 8.698], [0.422, 7.996, 5.236], [4.352, 10.018, 10.699], [6.18, 6.485, 11.151], [5.193, 6.398, 9.861], [3.931, 3.467, 7.147], [6.352, 2.299, 7.246], [4.395, 0.877, 6.336], [0.125, 0.099, 5.179], [2.744, 9.601, 5.386], [5.36, 2.858, 11.382], [3.353, 10.401, 11.916], [9.46, 7.758, 5.966], [0.025, 8.846, 12.361], [7.792, 2.586, 6.593], [8.871, 6.288, 5.746], [8.796, 6.188, 11.604], [7.695, 1.948, 12.197], [7.298, 6.681, 13.713], [8.246, 1.367, 5.603], [4.246, 7.944, 16.416], [8.867, 2.793, 7.804], [1.132, 7.874, 14.423], [2.251, 5.004, 8.677], [7.91, 5.144, 8.127], [1.264, 9.104, 13.383], [3.472, 9.816, 8.158], [10.318, 9.548, 9.674], [1.747, 2.472, 18.352], [5.016, 7.975, 15.044], [1.373, 9.513, 23.818], [3.602, 6.425, 16.737], [8.274, 9.524, 20.17], [0.286, 6.212, 19.368], [5.568, 6.165, 19.707], [6.615, 6.015, 23.821], [1.554, 2.502, 15.952], [3.075, 5.851, 20.092], [1.687, 7.763, 22.002], [9.431, 9.518, 23.769], [9.427, 6.022, 23.776], [8.381, 2.524, 20.165], [0.295, 9.386, 19.637], [5.468, 0.765, 23.39], [4.218, 4.272, 21.808], [8.06, 6.018, 22.299], [3.047, 9.63, 20.106], [4.219, 7.779, 19.671], [4.218, 0.765, 21.803], [6.943, 4.267, 22.005], [6.939, 9.504, 18.437], [6.942, 0.766, 22.005], [3.17, 9.189, 16.582], [4.174, 6.025, 23.766], [8.336, 5.995, 20.16], [0.393, 8.674, 16.878], [5.472, 4.267, 23.393], [7.11, 2.596, 18.557], [6.942, 7.767, 22.008], [4.434, 4.268, 19.677], [1.691, 0.765, 22.001], [9.47, 0.767, 21.815], [9.429, 2.516, 23.77], [6.616, 9.517, 23.821], [1.688, 4.269, 21.996], [2.806, 9.514, 22.285], [4.174, 9.518, 23.758], [9.741, 0.714, 19.685], [1.872, 9.606, 18.14], [0.225, 0.765, 23.396], [9.469, 4.269, 21.816], [5.467, 7.766, 23.394], [3.24, 3.021, 13.848], [0.226, 4.266, 23.397], [2.457, 7.722, 18.634], [0.223, 7.764, 23.4], [6.827, 10.088, 16.263], [1.372, 6.012, 23.819], [5.605, 2.518, 19.962], [1.372, 2.519, 23.812], [0.368, 2.472, 19.892], [0.617, 4.142, 18.043], [7.1, 5.932, 18.39], [2.808, 6.016, 22.288], [8.058, 9.517, 22.297], [4.175, 2.517, 23.757], [9.812, 4.304, 19.652], [6.616, 2.516, 23.817], [5.554, 9.504, 19.884], [9.892, 0.768, 11.684], [8.06, 2.516, 22.296], [9.57, 7.787, 19.734], [2.807, 2.518, 22.283], [3.05, 2.545, 20.115], [8.36, 4.278, 18.26], [9.47, 7.764, 21.815], [8.1, 7.796, 18.262], [1.965, 5.818, 18.019], [4.37, 0.794, 19.711], [4.217, 7.765, 21.805], [3.052, 0.853, 18.155], [8.295, 0.71, 18.27], [9.514, 0.268, 16.011], [0.152, 3.895, 14.944], [0.823, 6.025, 16.244], [5.286, 8.105, 17.804], [3.45, 2.854, 11.908], [1.359, 10.493, 14.25], [7.834, 0.69, 9.58], [0.519, 0.797, 17.981], [9.173, 7.422, 15.402], [6.408, 9.299, 13.675], [4.667, 1.358, 15.734], [4.885, 4.472, 15.914], [3.18, 4.096, 18.021], [0.009, 5.277, 11.482], [2.888, 1.278, 14.856], [8.911, 4.842, 15.026], [5.743, 0.848, 18.104], [5.845, 4.242, 18.131]]}, "structure_after_r2SCAN": {"cell_angstrom": [10.5, 10.5, 29.0], "elements": "O O O O Si Si O Si Si Si Si O O Si O O O O Si O O O Si O O O Si Si O Si Si Si Si O O O O Si O O O Si O Si O O O O Si O O O O O O Si Si O Si O O O O O Si O O O O Si O O Hf O O O O O O O O O O O O O O Hf O Hf O Hf O O Hf O O O O O Hf Hf O Hf O O O O O Hf O Hf Hf Hf O Hf O Hf O Hf O O O O O O Hf Hf Hf O Hf O O O Hf Hf Hf O O O O Hf Hf O O O Sr Zr O O Zr O Sr O O Sr O Sr O Zr Zr O O O", "tags": "11100110101111110100100100100100010101110111101110000011010011101010010111211112112221122211221212112121222222211222121212121112221211212112111211111111111111111111", "positions_angstrom": [[2.368, 4.492, 11.168], [6.815, 6.046, 15.993], [0.598, 4.62, 13.242], [1.158, 9.436, 7.256], [10.282, 9.322, 8.062], [7.316, 6.006, 12.076], [2.422, 1.176, 11.165], [3.871, 9.848, 6.57], [8.851, 1.266, 12.848], [7.702, 5.45, 6.522], [4.651, 10.442, 9.116], [3.653, 6.75, 10.324], [1.066, 6.595, 10.519], [7.982, 6.244, 14.902], [3.937, 0.406, 13.078], [8.28, 0.049, 13.678], [6.388, 6.367, 6.323], [9.643, 2.278, 13.86], [8.786, 3.986, 8.915], [4.925, 8.612, 6.4], [10.094, 4.204, 9.765], [4.45, 1.598, 8.892], [5.206, 7.167, 7.084], [8.001, 9.358, 11.021], [5.641, 7.363, 8.648], [8.546, 9.056, 5.482], [0.196, 7.43, 15.465], [4.771, 2.083, 7.379], [7.656, 3.997, 5.788], [2.383, 5.768, 10.139], [1.164, 9.407, 5.644], [3.706, 4.853, 7.979], [9.131, 0.048, 5.886], [4.899, 4.914, 9.129], [3.899, 6.18, 7.043], [7.609, 3.406, 9.984], [9.299, 10.493, 7.515], [6.823, 3.196, 11.417], [7.028, 2.203, 16.096], [7.022, 4.45, 12.403], [9.624, 7.906, 7.602], [9.55, 9.625, 11.157], [2.368, 9.051, 12.095], [6.021, 0.942, 16.088], [6.096, 10.131, 8.617], [0.422, 7.996, 5.236], [4.383, 9.988, 10.66], [6.147, 6.506, 11.08], [5.156, 6.394, 9.825], [3.931, 3.467, 7.147], [6.352, 2.299, 7.246], [4.395, 0.877, 6.336], [0.125, 0.099, 5.179], [2.744, 9.601, 5.386], [5.251, 2.919, 11.312], [3.223, 10.37, 11.731], [9.46, 7.758, 5.966], [-0.171, 8.79, 12.284], [7.792, 2.586, 6.593], [8.871, 6.288, 5.746], [8.781, 6.14, 11.466], [7.546, 1.92, 12.064], [7.231, 6.752, 13.504], [8.246, 1.367, 5.603], [4.082, 7.93, 16.01], [8.867, 2.793, 7.804], [1.115, 7.764, 14.167], [2.251, 5.004, 8.677], [7.91, 5.144, 8.127], [1.156, 9.042, 13.177], [3.472, 9.816, 8.158], [10.299, 9.523, 9.659], [1.609, 2.426, 17.964], [4.822, 7.938, 14.624], [1.234, 9.463, 23.41], [3.419, 6.42, 16.343], [8.14, 9.449, 19.781], [0.159, 6.138, 18.987], [5.416, 6.118, 19.302], [6.476, 5.964, 23.413], [1.446, 2.406, 15.725], [2.933, 5.789, 19.684], [1.548, 7.712, 21.593], [9.291, 9.468, 23.36], [9.288, 5.972, 23.367], [8.253, 2.474, 19.762], [0.164, 9.327, 19.278], [5.329, 0.715, 22.981], [4.078, 4.222, 21.4], [7.92, 5.968, 21.891], [2.906, 9.619, 19.68], [4.1, 7.741, 19.269], [4.078, 0.715, 21.395], [6.804, 4.217, 21.597], [6.802, 9.436, 18.057], [6.803, 0.716, 21.597], [3.027, 9.211, 16.167], [4.034, 5.975, 23.358], [8.207, 5.94, 19.763], [0.293, 8.588, 16.595], [5.332, 4.216, 22.984], [6.991, 2.547, 18.169], [6.802, 7.716, 21.599], [4.301, 4.209, 19.277], [1.552, 0.715, 21.593], [9.331, 0.716, 21.407], [9.29, 2.466, 23.362], [6.477, 9.466, 23.413], [1.549, 4.219, 21.587], [2.666, 9.464, 21.877], [4.035, 9.467, 23.35], [9.615, 0.66, 19.314], [1.757, 9.572, 17.794], [0.086, 0.714, 22.988], [9.33, 4.219, 21.408], [5.328, 7.716, 22.985], [3.126, 2.912, 13.717], [0.086, 4.215, 22.988], [2.341, 7.685, 18.259], [0.084, 7.713, 22.991], [6.706, 9.988, 15.912], [1.233, 5.961, 23.411], [5.477, 2.472, 19.574], [1.233, 2.468, 23.404], [0.232, 2.449, 19.504], [0.44, 4.068, 17.581], [6.965, 5.866, 18.027], [2.669, 5.966, 21.88], [7.918, 9.466, 21.889], [4.036, 2.467, 23.349], [9.674, 4.254, 19.253], [6.477, 2.466, 23.408], [5.414, 9.462, 19.503], [9.752, 0.746, 11.555], [7.921, 2.466, 21.887], [9.444, 7.736, 19.332], [2.668, 2.468, 21.875], [2.924, 2.488, 19.707], [8.23, 4.228, 17.859], [9.331, 7.713, 21.407], [7.96, 7.735, 17.879], [1.85, 5.777, 17.667], [4.249, 0.764, 19.297], [4.078, 7.715, 21.397], [2.954, 0.837, 17.692], [8.179, 0.62, 17.918], [9.366, 0.134, 15.727], [-0.003, 3.856, 14.895], [0.664, 5.952, 15.939], [5.106, 8.096, 17.401], [3.331, 2.816, 11.803], [1.231, 10.412, 14.064], [7.818, 0.756, 9.489], [0.402, 0.729, 17.644], [9.09, 7.424, 15.121], [6.267, 9.248, 13.263], [4.663, 1.409, 15.401], [4.68, 4.442, 15.509], [3.038, 4.059, 17.63], [0.016, 5.251, 11.462], [2.794, 1.119, 14.767], [8.77, 4.849, 14.784], [5.649, 0.809, 17.724], [5.711, 4.175, 17.725]]}, "run_times": ["melt and quench of 2 cells with the learned potential PET-MAD, 64 runs (164 atoms): 3,184 to 4,962 s each on 4 vCPUs (AMD EPYC, Intel Xeon).", "r²SCAN relaxation, 128 runs (164 atoms): 120 to 1,260 s each on 16 vCPUs (AMD EPYC, Intel Xeon).", "HSE06 single point, 4 runs (164 atoms): 461 to 1,024 s each on 16 vCPUs (AMD EPYC, Intel Xeon)."]}